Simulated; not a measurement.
{"formula": "K3Ce2USe6", "space_group": "C2/m", "property": "refractive index and optical absorption", "method": {"name": "r²SCAN+rVV10 by independent particles, moved to HSE06's gap, without excitons, local fields, phonons or spin–orbit coupling", "program": "dft", "known_error": "We have no test on magnets, and in our tests on 54 other crystals with direct gaps over 1.2 eV, it missed the refractive index measured below the gap by 3% on average."}, "notes": ["Spin–orbit coupling, which is left out, splits a partly filled f shell, and may change the gap and this spectrum markedly.", "The onsets share the error of HSE06's gap. We have no test on such magnets, and in our tests on four magnetic dioxides of actinides HSE06 missed the measured gap by 0.3 eV on average.", "Coordinates of k are in the reciprocal axes of the conventional cell.", "The remaining notes are on the crystal's structure and ground state.", "r²SCAN leaves the 4f electron of trivalent Ce at the Fermi level, which can make an insulator a metal. A partly filled 4f shell has several states in r²SCAN, and a calculation can end in one that is up to 0.1 eV per atom above the lowest.", "A partly filled 5f shell has several states in r²SCAN, and a calculation can end in one that is up to 0.1 eV per atom above the lowest, with another gap and another ranking of the magnetic orders.", "The ground state's moments on uranium are the spins alone, without the orbital moments that spin–orbit coupling brings. The real moments on uranium, and their order, may be quite different, or they may vanish.", "r²SCAN puts the filled 5f levels of uranium too high and the empty ones too low, so the real gap may be much wider than r²SCAN's.", "r²SCAN+rVV10 can choose the wrong magnetic order, or give one to a crystal that really has none."], "caution": "Some of these results are doubtful; see the notes after them.", "structure": {"cell": {"a": 7.538, "b": 13.056, "c": 7.953, "beta": 108.42}, "sites": [["K", "2a", 0, 0, 0], ["K", "4g", 0, 0.3326, 0], ["Ce", "4h", 0, 0.1666, 0.5], ["U", "2d", 0, 0.5, 0.5], ["Se", "4i", 0.2406, 0, 0.7139], ["Se", "8j", 0.2366, 0.3346, 0.7137]], "relaxed_in": "r²SCAN+rVV10", "starting_structure": "a calculated one from the Alexandria database"}, "values": {"refractive_index_at_long_wavelengths": 2.36, "electronic_permittivity": 5.58, "refractive_index_at_589_nm": 2.17, "refractive_index_at_589_nm_by_polarisation": {"along b": 2.14, "at 3° from a": 2.15, "nearly perpendicular to the ab plane": 2.21}, "birefringence_at_long_wavelengths": 0.266, "birefringence_at_589_nm": 0.065, "abbe_number": null, "onset_of_direct_absorption_at_1_per_μm_eV": 1.25, "onset_above_band_gap_eV": 0.04, "onset_of_direct_absorption_at_10_per_μm_eV": 1.4, "direct_absorption_at_589_nm_per_μm": 3.7, "efficiency_of_an_ideal_solar_cell_0.5_μm_thick_by_direct_absorption_percent": 29.5}, "ground_state": {"method": "r²SCAN+rVV10", "program": "dft", "energy_above_hull_meV_per_atom": 0, "magnetic_order": "ferromagnetic", "kind_of_order_is_decided_in_this_method": false}, "notes_on_the_results": {"notes": ["Every transition is moved up by 0.80 eV, which makes the least direct gap 1.24 eV, as in HSE06. The band gap in HSE06 is 1.20 eV, and without phonons nothing is absorbed between the two.", "The transition across r²SCAN+rVV10's least direct gap, at the zone-boundary point k = (0, 1, 0), is weak: its Kane energy 2|p|²/m is 0.09 eV, as a mean over polarisations. That is summed over the 2 transitions within about 0.03 eV of the lowest. The first transition at that point whose mean Kane energy is 1 eV or more lies 2.50 eV higher.", "The polarisations' onsets lie close together: their spread, from where one reaches 1 per μm to where all do, is 0.02 eV.", "Up to 8 eV, the mean ε₂, smoothed by 0.1 eV, has peaks of 3.0 at 1.4 eV, 6.4 at 4.6 eV, 5.0 at 5.5 eV and 7.9 at 7.3 eV.", "Light of 589 nm lies above the direct gap, so the index there is the real part of a complex one, which we haven't tested and which can change fast with the wavelength. The mean index rises by 0.1255 from 656 to 486 nm, for an Abbe number of 9.3, which doesn't count, since the crystal absorbs at or near those wavelengths.", "Sunlight (AM1.5G) offers 39.8 mA/cm² above the band gap of 1.20 eV, of which a film 500 nm thick on a mirror, with no reflection at its front, absorbs 35.4. With only the radiative loss of a perfect absorber with that gap, a film's efficiency would be 29.5%. That is as uncertain as the absorption near the edge.", "The shift exceeds the gap that it corrects, so the strength of the absorption near the edge is uncertain. Where that absorption is strong, the index is uncertain too, even at long wavelengths. In a magnet one shift for all transitions is crude, and those within an ion's own shell, which colour many such crystals, are missing. With uranium, spin–orbit coupling could lower the edge by anything from almost nothing to about 1.2 eV, and no value from this spectrum is corrected for that. If p, d or f levels of uranium form a band edge, spin–orbit coupling mixes them, which can brighten a weak or forbidden transition, though not one that parity forbids. r²SCAN+rVV10 misplaces the f levels of Ce and uranium, so the transitions from or to them are unreliable.", "The remaining notes are on the crystal's structure and ground state.", "The magnetic order is undecided, since the lowest states are too close to rank with confidence.", "The gap depends on the order: in r²SCAN+rVV10 and on the same k-points, another state, with opposed spins and no net moment, has a gap that is 0.09 eV wider."]}, "run_times": {"this_property": ["HSE06 single point with band energies, 2 runs (12 atoms, 3×3×3 k-mesh, bands at 6 k-points, spin-polarised): 12 to 52 min each on 16 vCPUs (Intel Xeon).", "PBEsol+U single point, 2 runs (12 atoms, 8 k-points, spin-polarised): 26 s to 5.1 min each on 4 vCPUs (Intel Xeon).", "PBEsol+U search for the lowest filling of the orbitals (12 atoms, 8 k-points, spin-polarised, light settings): 83 s on 4 vCPUs (Intel Xeon).", "r²SCAN+rVV10 single point with independent-particle optics (12 atoms, 160 k-points, 101 empty bands, k·p interpolation between the k-points, spin-polarised): 15 min on 32 vCPUs (Intel Xeon).", "r²SCAN+rVV10 single point with independent-particle optics (12 atoms, 160 k-points, 1 k-point for the optics, 53 empty bands, spin-polarised): 9.5 min on 16 vCPUs (Intel Xeon).", "Together these used 28 vCPU-hours."]}}